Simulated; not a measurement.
{"formula": "Pd8Ga2Ge", "space_group": "Immm", "property": "orbital make-up of the electronic states", "method": {"name": "r²SCAN, with Löwdin's projections of the states", "program": "our DFT code", "known_error": "In our tests on 61 crystals, our DFT code and VASP agreed within 0.05 eV on a centre and 1 point on a share nine times in ten, but another choice of orbitals often changes a share by 10 to 60% of itself, and typically moves a centre by 0.1 eV, or by 0.3 for an early metal's d and 0.7 for a metal's p."}, "notes": ["Our DFT code projects the states on free atoms' orbitals, made orthogonal by Löwdin's method, and our own script averages over energy, so counts and shares are approximate.", "A shell's centre is the mean energy of the middle 80% of its filled states, over all its element's atoms, and its marks are the means around their 10% and 90% points. Its count includes its share of the bonds, so a formally empty shell has one too.", "Energies are from the Fermi level, and states are counted down to −12 eV, or −17 for Ga 4s, Ga 4p, Ge 4s and Ge 4p. A shell may have gaps between its marks, so its centre is a mean and needn't be a level. Weight in a distant band can pull a mark far out, and the centre too.", "Densities of states are of both spins, and are converged to about 5%, except beside narrow peaks and in dips. Those at the Fermi level are averaged over about 0.1 eV, so beside a steep edge they take in its tail.", "The rest of the states lies in shells that aren't named, such as most elements' outer s, or in no orbital, as between the atoms. Most metals' empty p shells aren't projected on, so their neighbours' counts and shares take in part of that weight."], "values": {"filled_shells": {"Pd 4d": {"electrons_per_atom": 9.3, "centre_eV": -2.83, "lower_mark_eV": -4.8, "upper_mark_eV": -1.0}, "Ga 4s": {"electrons_per_atom": 1.2, "centre_eV": -7.05, "lower_mark_eV": -8.3, "upper_mark_eV": -1.7}, "Ga 4p": {"electrons_per_atom": 2.1, "centre_eV": -3.63, "lower_mark_eV": -5.7, "upper_mark_eV": -0.7}, "Ge 4s": {"electrons_per_atom": 1.4, "centre_eV": -9.22, "lower_mark_eV": -10.5, "upper_mark_eV": -2.1}, "Ge 4p": {"electrons_per_atom": 2.5, "centre_eV": -4.43, "lower_mark_eV": -5.9, "upper_mark_eV": -1.1}}, "states_at_the_fermi_level_per_eV_per_atom": 0.37, "mean_states_per_eV_per_atom_in_ranges_from_the_fermi_level": {"−1.5 to 0 eV": 1.02, "−0.3 to 0 eV": 0.44, "0 to 0.3 eV": 0.31, "0 to 1.5 eV": 0.31}, "shares_at_the_fermi_level_percent": {"Pd 4d": 56, "Ga 4p": 15, "Ge 4p": 10, "Ga 4s": 5, "Ge 4s": 2, "the rest": 12}, "states_at_the_fermi_level_per_eV_per_atom_of_its_element": {"Pd 4d": 0.28, "Ga 4s": 0.1, "Ga 4p": 0.3, "Ge 4s": 0.098, "Ge 4p": 0.4}}, "structure": {"cell": {"a": 4.101, "b": 7.064, "c": 11.403}, "sites": [["Pd", "4g", 0, 0.3128, 0], ["Pd", "4i", 0, 0, 0.138], ["Pd", "8l", 0, 0.2252, 0.34], ["Ga", "4j", 0.5, 0, 0.3093], ["Ge", "2b", 0, 0.5, 0.5]], "relaxed_in": "r²SCAN", "starting_structure": "a calculated one from the Alexandria database"}, "ground_state": {"method": "r²SCAN", "program": "our DFT code", "energy_above_hull_meV_per_atom": 57, "magnetic_order": "none"}, "notes_on_the_results": {"notes": ["Within 1.5 eV of the Fermi level the density of states, per eV and atom and averaged over about 0.1 eV, is highest (1.65) at −1.20 eV. Within 1.5 eV of the Fermi level it is lowest (0.28) at +0.55 eV.", "The remaining notes are on the crystal's structure and ground state.", "Another structure of this formula, one from Alexandria in space group C2/m, lies 25 meV per atom below the crystal."]}, "run_times": {"this_property": ["Our DFT code, r²SCAN single point with density of states (11 atoms, 10×10×10 k-mesh, 19×19×19 k-mesh for the density of states): 1.9 min on 16 vCPUs (Intel Xeon)."]}}